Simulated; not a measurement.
{"formula": "HfTi2Se6", "space_group": "P-31m", "property": "Bader charges", "method": {"name": "r²SCAN+rVV10, with Bader's analysis of the density", "program": "our DFT code", "known_error": "In our tests on over 100 crystals, our DFT code's and VASP's mean charges of an element differed by 0.01 e in the median, and by about 0.3 e at most, in perchlorates, where our DFT code's match a calculation with all the electrons."}, "notes": ["A Bader charge is not an oxidation state: in a salt it's usually smaller, and in an alloy it also counts how the atoms share the space.", "Our own script averages the atoms' charges, and gives any maximum of the density on a bond between two like atoms of a non-metal or metalloid to those atoms.", "Electrons between the atoms, as in an electride, count as an atom's unless the density has a maximum there.", "The values leave out spin–orbit coupling."], "caution": "The crystal's structure or ground state is in some doubt; see the notes after the results.", "values": {"mean_charges_e": {"Hf": 2.04, "Ti": 1.73, "Se": -0.92}, "mean_basin_volumes_Å3": {"Hf": 12.8, "Ti": 9.6, "Se": 29.4}}, "structure": {"cell": {"a": 6.271, "c": 6.118}, "sites": [["Hf", "1a", 0, 0, 0], ["Ti", "2c", "1/3", "2/3", 0], ["Se", "6k", 0.3435, 0, 0.2503]], "relaxed_in": "r²SCAN+rVV10", "starting_structure": "a calculated one from the Alexandria database"}, "ground_state": {"method": "r²SCAN+rVV10", "program": "our DFT code", "energy_above_hull_meV_per_atom": 13, "magnetic_order": "none"}, "notes_on_the_results": {"notes": ["The remaining notes are on the crystal's structure and ground state.", "The ground state's bands, in r²SCAN+rVV10, touch or overlap only slightly, and that functional can close a real gap.", "Spin–orbit coupling takes the ground state's density of states at the Fermi level from 0.05 to 0.10 per eV per atom."]}, "run_times": {"this_property": ["Our DFT code, r²SCAN+rVV10 single point with Bader charges (9 atoms, 8×8×8 k-mesh): 30 s on 4 vCPUs (AMD EPYC)."]}}